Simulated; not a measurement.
{"formula": "Mg2AgAu4Zn", "space_group": "P4/mmm", "property": "phonon-limited electrical resistivity", "method": {"name": "Harmonic phonons and their coupling to the electrons by linear response in PBEsol, with spin–orbit coupling, and then the Boltzmann equation, whose result our own script scales to the converged plasma energy", "program": "dft", "known_error": "In our tests on 16 heavy metals it gave 0.6 to 1.3 times the measured resistivities, and typically 0.85 times."}, "notes": ["Mg and Zn are ordered here on sites with like surroundings, over which a real sample may mix them at random. The resistivity is the ordered model's. Scattering by disorder is left out, and can far outweigh the phonons', so the disordered alloy's may be many times higher.", "The mesh of phonons stands for a supercell 11 Å wide. The electrons' smearing of 0.4 eV, with which the phonons were calculated, can hide a weak charge-density wave. For the sums over the Fermi surface, the phonons and their coupling were interpolated onto a much denser mesh.", "The resistivity that is given without an axis is the inverse of the conductivity's mean over directions, the mean free path is a mean too, and the plasma energy a root mean square.", "In our tests on 19 superconductors, which were without spin–orbit coupling, λ in PBEsol missed the value inferred from experiment by a factor of 1.4 on average.", "It's in PBEsol since we don't run r²SCAN's linear response with spin–orbit coupling."], "caution": "Some of these results are doubtful; see the notes after them.", "values": {"resistivity_300K_microohm_cm": 7.2, "resistivity_by_axis_300K_microohm_cm": {"a": 7.0, "c": 7.5}, "resistivity_rise_300K_percent_per_K": 0.34, "resistivity_77K_microohm_cm": 1.6, "resistivity_of_8nm_wire_along_best_of_three_axes_300K_microohm_cm": 18, "current_weighted_mean_free_path_300K_nm": 14, "drude_lifetime_300K_fs": 11, "electronic_thermal_conductivity_by_wiedemann_franz_300K_W_per_m_K": 100, "plasma_energy_eV": 7.8, "plasma_energy_by_axis_eV": {"a": 7.9, "c": 7.5}, "root_mean_square_fermi_speed_1e6_m_per_s": 1.16, "states_of_both_spins_at_fermi_level_per_eV_per_atom": 0.28, "electron_phonon_coupling_lambda": 0.36, "transport_electron_phonon_coupling": 0.38, "phonon_energy_below_which_half_of_the_transport_coupling_lies_meV": 7.5, "phonon_energy_below_which_half_of_the_resistivity_at_77K_lies_meV": 7.1}, "structure": {"cell": {"a": 4.415, "c": 6.95}, "sites": [["Mg", "1a", 0, 0, 0], ["Mg", "1d", 0.5, 0.5, 0.5], ["Ag", "1b", 0, 0, 0.5], ["Au", "4i", 0, 0.5, 0.2355], ["Zn", "1c", 0.5, 0.5, 0]], "relaxed_in": "r²SCAN", "starting_structure": "a calculated one from the Open Quantum Materials Database"}, "ground_state": {"method": "r²SCAN", "program": "dft", "energy_above_hull_meV_per_atom": 4, "magnetic_order": "none"}, "notes_on_the_results": {"notes": ["The values aren't for the structure given, but for the one to which it relaxes again in PBEsol without spin–orbit coupling, where its volume is 2.2% smaller and its cell's proportions change by 12%.", "In μΩ cm, the resistivity is 1207 times the transport coupling, λ_tr, over the square of the plasma energy in eV, times 0.98 for how fully 300 K excites the phonons, and times 0.97 for the rest: the current favours the states that scatter least, and the bands change within kT of the Fermi level. The rise with temperature and the value at 77 K are by Ziman's formula, which at 77 K lay 10 to 80% above the full Boltzmann equation in our tests.", "The wire is a square one along a, the best of three directions at right angles, whose walls scatter every electron diffusely. Wires in other directions may differ: in our two tests on cubic metals, they gave up to 7% more in NiAl, and about twice as much in ReO₃.", "The mean free path isn't scaled to the converged plasma energy, and its convergence with the mesh for the Fermi surface wasn't checked. With an eighth of the points on the mesh for the Fermi surface, the resistivity comes out within 1%, and the wire's differs by 1%. The full mesh's density of states is within 3% of the converged one. The phonons' own mesh wasn't refined. At q = (0, 0, 0.5), q = (0.5, 0, 0.5) and q = (0.5, 0.5, 0.5) in the reciprocal axes of the cell that is given, where a distortion would double the primitive cell, the phonons are merely interpolated, so an instability there could be missed.", "In PBEsol the crystal relaxed again to a c axis 7% longer than the ground state's. So a difference from a value for the structure given may be partly the structure's."]}, "run_times": {"this_property": ["PBEsol single point, 2 runs (8 atoms): 6 s (64 k-points) and 17 s (648 k-points) on 4 vCPUs (Intel Xeon).", "PBEsol relaxation, 2 runs (8 atoms, 294 k-points): 10 s (2 steps) and 19 s (8 steps) on 4 vCPUs (Intel Xeon).", "PBEsol+SOC DFPT electron–phonon coupling with its ground state, Boltzmann resistivity and Eliashberg equations (8 atoms, 216 k-points, 8-point q-mesh, 4,096-point fine k- and q-mesh): 2.4 h on 60 vCPUs (Intel Xeon).", "Together these used 147 vCPU-hours."]}}